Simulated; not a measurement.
{"formula": "NaCmTiO4", "space_group": "P4/nmm", "property": "electric field gradients and quadrupole couplings", "method": {"name": "r²SCAN", "program": "dft", "known_error": "In our tests on 74 crystals, none a known magnet or with a U, 83 quadrupole couplings lay typically 10% from the measured ones, but small ones can be far off, and in four salts with nearly degenerate d orbitals Fe's Mössbauer splittings were mostly 1.6 to 3 times too large."}, "notes": ["The gradients are for atoms at rest. Vzz is the tensor's principal value of largest size. A coupling is the size of eQVzz/h, for the isotope's tabulated quadrupole moment Q (Stone, IAEA, INDC(NDS)-0833, 2021). A site's number counts its element's sites in the structure's order.", "Spin–orbit coupling is left out, which can move the gradients at and beside Cm. In our tests it moved some heavy elements' by next to nothing, and Bi's in Bi₂Se₃ by over half.", "The gradients are those of the magnetic state, whose order, uneven filling of the orbitals or slight distortion can give a site a gradient or an asymmetry that the structure's symmetry forbids. Where it makes a site's atoms differ, the largest is given. An NQR line leaves out the hyperfine field of that order, which would split it.", "The remaining notes are on the crystal's structure and ground state.", "Nearly all the compounds of Cm from which the hull is built are copies of like elements' compounds, so a missing competing phase is likelier than usual.", "The gap in r²SCAN is typically 20 to 30% too narrow, by our tests.", "With spin–orbit coupling a gap in r²SCAN is usually too narrow, so it needn't be nearer the real one than the gap without.", "r²SCAN can choose the wrong magnetic order, or give one to a crystal that really has none."], "structure": {"origin_choice": 2, "cell": {"a": 3.72, "c": 12.943}, "sites": [["Na", "2c", 0.25, 0.25, 0.0829], ["Cm", "2c", 0.25, 0.25, 0.3923], ["Ti", "2c", 0.25, 0.25, 0.7713], ["O", "2c", 0.25, 0.25, 0.5697], ["O", "2c", 0.25, 0.25, 0.9063], ["O", "4f", 0.75, 0.25, 0.2663]], "relaxed_in": "r²SCAN", "starting_structure": "a guess, made by putting other elements into another crystal's structure, with its cell estimated from like compounds, by learned potentials and a fit to DFT's volumes"}, "values": {"sites": {"Na": {"Vzz_1e21_V_per_m2": -0.4, "asymmetry": 0.0, "Vzz_axis": "along c (towards a neighbouring O)", "isotope": "23Na", "quadrupole_coupling_size_MHz": 1.0, "highest_NQR_line_MHz": 0.5}, "Cm": {"Vzz_1e21_V_per_m2": null}, "Ti": {"Vzz_1e21_V_per_m2": 2.34, "asymmetry": 0.0, "isotope": "49Ti", "quadrupole_coupling_size_MHz": 14.0, "highest_NQR_line_MHz": 3.0}, "O1": {"Vzz_1e21_V_per_m2": -2.58, "asymmetry": 0.02, "isotope": "17O", "quadrupole_coupling_size_MHz": 1.6, "highest_NQR_line_MHz": 0.479}, "O2": {"Vzz_1e21_V_per_m2": -1.7, "asymmetry": 0.0, "isotope": "17O", "quadrupole_coupling_size_MHz": 1.05, "highest_NQR_line_MHz": 0.315}, "O3": {"Vzz_1e21_V_per_m2": 1.55, "asymmetry": 0.69, "isotope": "17O", "quadrupole_coupling_size_MHz": 0.961, "highest_NQR_line_MHz": 0.267}}}, "ground_state": {"method": "r²SCAN", "program": "dft", "energy_above_hull_meV_per_atom": 6, "magnetic_order": "antiferromagnetic"}, "notes_on_the_results": {"notes": ["In 10²¹ V/m², Vzz comes out as −42.0 (asymmetry 0.00) at Cm. That isn't given as a value, since the f shell may be partly filled, and this calculation can't be relied on for which of its orbitals are filled."]}, "run_times": {"this_property": ["r²SCAN single point with electric field gradients (28 atoms, 100 k-points, spin-polarised): 28 s on 16 vCPUs (Intel Xeon)."]}}